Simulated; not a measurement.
{"formula": "Ti4Mn3Ru", "space_group": "P4/mmm", "property": "relaxed structure and formation energy", "method": {"name": "r²SCAN", "program": "dft", "known_error": "On magnetic metals in our tests, it missed measured formation enthalpies by 0.08 eV per atom and volumes by 2% on average. Its competing phases and elements may have used any of our builds. Put on one zero, their energies agreed within 0.13 meV per atom in nine of ten, but about one magnetic run in fifty ended in another state."}, "notes": ["A learned potential took the relaxation's first steps, and DFT finished it. No distortion of lower symmetry was looked for, except any that an order of spins or orbitals brings, so the crystal may be unstable against one.", "The hull is built from a list of measured and predicted phases of these elements, in the same method. Most of those were relaxed by a learned potential and then loosely by DFT, which in a few left the potential's cell as it was.", "In our tests the cohesive energies of 22 transition metals missed by 0.4 eV per atom on average, and a compound carries its elements' errors in proportion.", "The states at the Fermi level are averaged over about 0.1 eV.", "A label such as Ti1 counts that element's sites, in the structure's order.", "The formation energy is relative to ω-Ti (lower in r²SCAN than its usual form), antiferromagnetic δ-Mn (lower in r²SCAN than its usual form) and hcp Ru.", "Our list of phases has no other structure of this formula, so none was compared.", "r²SCAN can give a metal moments that are too large, or that the real one lacks, and can choose the wrong order."], "values": {"formation_energy_eV_per_atom": -0.308, "energy_above_hull_meV_per_atom": 0, "cohesive_energy_eV_per_atom": 4.65, "band_gap_eV": 0.0, "states_at_fermi_level_per_eV_per_atom": 0.67, "unenhanced_sommerfeld_coefficient_mJ_per_K2_per_mol_of_atoms": 1.57, "density_g_per_cm3": 6.79, "volume_Å3_per_atom": 13.98, "magnetic_order": "ferrimagnetic", "kind_of_order_is_decided_in_this_method": true, "net_moment_μB_per_formula_unit": 2.58, "dimensions_of_bonding": 3, "is_polar": false, "nearest_neighbours_Å": {"Ti–Mn": 2.58, "Ti–Ru": 2.64}, "neighbours": {"Ti1": "8 Mn (4 at 2.58 and 4 at 2.67 Å) and 6 Ti (1 at 2.94, 4 at 3.04 and 1 at 3.16 Å)", "Ti2": "4 Mn at 2.63 Å, 4 Ru at 2.64 Å and 6 Ti (1 at 2.94, 4 at 3.04 and 1 at 3.07 Å)", "Mn1": "8 Ti at 2.67 Å and 6 Mn (2 at 3.00 and 4 at 3.04 Å)", "Mn2": "8 Ti (4 at 2.58 and 4 at 2.63 Å), 5 Mn (1 at 3.00 and 4 at 3.04 Å) and 1 Ru at 3.05 Å", "Ru": "8 Ti at 2.64 Å, 4 Ru at 3.04 Å and 2 Mn at 3.05 Å"}, "lowest_mixture_of_other_formulas": [{"formula": "Ti3Mn2Ru", "space_group": "P4/mmm", "share_of_atoms": 0.75, "formation_energy_eV_per_atom": -0.368, "structure_is_from": "Alexandria"}, {"formula": "TiMn", "space_group": "Pm-3m", "share_of_atoms": 0.25, "formation_energy_eV_per_atom": -0.124, "structure_is_by_analogy": true}], "energy_above_that_mixture_meV_per_atom": -1}, "structure": {"cell": {"a": 3.038, "c": 12.112}, "sites": [["Ti", "2g", 0, 0, 0.1303], ["Ti", "2g", 0, 0, 0.3731], ["Mn", "1c", 0.5, 0.5, 0], ["Mn", "2h", 0.5, 0.5, 0.248], ["Ru", "1d", 0.5, 0.5, 0.5]], "relaxed_in": "r²SCAN", "before_relaxation": {"source": "a guess, made by putting other elements into another crystal's structure, and relaxing or resizing it with learned potentials", "space_group": "P4/mmm", "cell": {"a": 3.049, "c": 12.169}, "sites": [["Ti", "2g", 0, 0, 0.1285], ["Ti", "2g", 0, 0, 0.3738], ["Mn", "1c", 0.5, 0.5, 0], ["Mn", "2h", 0.5, 0.5, 0.2491], ["Ru", "1d", 0.5, 0.5, 0.5]]}}, "notes_on_the_results": {"notes": ["The relaxed crystal is itself among the listed phases, one built by analogy with a form of Ti₄Mn₃Fe."]}, "run_times": {"relaxation_and_ground_state": ["The learned potential PET-OMat, first guess at the structure, which DFT may not use (8 atoms): 9 s on 4 vCPUs (Intel Xeon).", "r²SCAN single point, 5 runs (spin-polarised): from 20 s (8 atoms, 98 k-points) to 79 s (8 atoms, 392 k-points, light settings) on 4 vCPUs (AMD EPYC), summing to 3.6 min.", "r²SCAN single point, 5 runs (16 atoms, 200 k-points, spin-polarised, light settings): 21 s to 2.3 min each on 16 vCPUs (AMD EPYC), summing to 5.7 min.", "r²SCAN relaxation, 7 runs (spin-polarised): from 16 s (8 atoms, 324 k-points, 8 steps) to 61 s (16 atoms, 144 k-points, 14 steps) on 16 vCPUs (AMD EPYC), summing to 4.8 min.", "r²SCAN single point, 14 runs: from 8 s (8 atoms, 392 k-points, light settings) to 53 s (16 atoms, 200 k-points, spin-polarised, light settings) on 4 vCPUs (AMD EPYC), summing to 6.9 min.", "r²SCAN single point, 3 runs (16 atoms, spin-polarised): from 23 s to 28 s (both of those: 392 k-points) on 16 vCPUs (AMD EPYC), summing to 75 s.", "r²SCAN single point with band energies (8 atoms, 768 k-points, bands at 196 k-points, spin-polarised): 19 s on 16 vCPUs (AMD EPYC).", "Together these used 3.9 vCPU-hours."]}}